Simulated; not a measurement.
{"formula": "Cd2(OH)3Cl", "space_group": "Pnma", "property": "electric field gradients and quadrupole couplings", "method": {"name": "r²SCAN", "program": "dft", "known_error": "In our tests on 74 crystals, 83 quadrupole couplings of various elements lay typically 10% from the measured ones, and within 25% four times in five, though small ones can be far off."}, "notes": ["The gradients are for atoms at rest. Vzz is the tensor's principal value of largest size. A coupling is the size of eQVzz/h, for the isotope's tabulated quadrupole moment Q (Stone, IAEA, INDC(NDS)-0833, 2021). A site's number counts its element's sites in the structure's order.", "Our tests had no ²H. Where water or a CH₃, NH₃ or NH₄ group turns, a measured coupling is an average, and can be far smaller.", "The remaining notes are on the crystal's structure and ground state.", "The gap in r²SCAN is typically 20 to 30% too narrow, by our tests."], "values": {"sites": {"Cd1": {"Vzz_1e21_V_per_m2": 17.3, "asymmetry": 0.19}, "Cd2": {"Vzz_1e21_V_per_m2": 8.29, "asymmetry": 0.45}, "O1": {"Vzz_1e21_V_per_m2": 11.3, "asymmetry": 0.29, "isotope": "17O", "quadrupole_coupling_size_MHz": 6.98, "highest_NQR_line_MHz": 2.06}, "O2": {"Vzz_1e21_V_per_m2": 10.9, "asymmetry": 0.11, "isotope": "17O", "quadrupole_coupling_size_MHz": 6.76, "highest_NQR_line_MHz": 2.02}, "H1": {"Vzz_1e21_V_per_m2": 4.38, "asymmetry": 0.02, "isotope": "2H", "quadrupole_coupling_size_MHz": 0.302, "highest_NQR_line_MHz": 0.228}, "H2": {"Vzz_1e21_V_per_m2": 4.31, "asymmetry": 0.01, "isotope": "2H", "quadrupole_coupling_size_MHz": 0.298, "highest_NQR_line_MHz": 0.224}, "Cl": {"Vzz_1e21_V_per_m2": 2.02, "asymmetry": 0.41, "Vzz_axis": "at 38° to the line to its nearest atom, an H", "isotope": "35Cl", "quadrupole_coupling_size_MHz": 4.0, "highest_NQR_line_MHz": 2.05}}}, "structure": {"cell": {"a": 6.806, "b": 7.456, "c": 9.932}, "sites": [["Cd", "4a", 0, 0, 0], ["Cd", "4c", 0.1861, 0.25, 0.2632], ["O", "4c", 0.1803, 0.25, 0.0278], ["O", "8d", 0.061, 0.5526, 0.7812], ["H", "4c", 0.3092, 0.25, 0.9873], ["H", "8d", 0.079, 0.0487, 0.7219], ["Cl", "4c", 0.1908, 0.25, 0.5394]], "relaxed_in": "r²SCAN", "starting_structure": "a calculated one from the Materials Project"}, "ground_state": {"method": "r²SCAN", "program": "dft", "energy_above_hull_meV_per_atom": 0, "magnetic_order": "none"}, "notes_on_the_results": {"notes": ["By Löwdin's projections, Cl's p orbital along the axis of Vzz holds 1.88 electrons, and the two across it 1.91 each on average. These counts move charge from anions to cations, so they compare only between sites with like neighbours, and to about 0.03 electron. In our tests an imbalance of under 0.2 electron followed the gradient poorly."]}, "run_times": {"this_property": ["r²SCAN single point with electric field gradients (36 atoms, 72 k-points): 9 s on 16 vCPUs (AMD EPYC).", "r²SCAN single point (36 atoms, 72 k-points): 19 s on 16 vCPUs (AMD EPYC).", "Together these used 7.5 vCPU-minutes."]}}